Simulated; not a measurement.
{"formula": "CaCrNiAs2", "space_group": "I-4m2", "property": "relaxed structure and formation energy", "method": {"name": "r²SCAN", "program": "dft", "known_error": "On magnetic metals in our tests, it missed measured formation enthalpies by 0.08 eV per atom and volumes by 2% on average. Its competing phases and elements may have used any of our builds. Put on one zero, their energies agreed within 0.13 meV per atom in nine of ten, but about one magnetic run in fifty ended in another state."}, "notes": ["A learned potential took the relaxation's first steps, and DFT finished it. No distortion of lower symmetry was looked for, except any that an order of spins or orbitals brings, so the crystal may be unstable against one.", "The hull is built from a list of measured and predicted phases of these elements, in the same method. Most of those were relaxed by a learned potential and then loosely by DFT, which in a few left the potential's cell as it was.", "In our tests the cohesive energies of 22 transition metals missed by 0.4 eV per atom on average, and a compound carries its elements' errors in proportion.", "The states at the Fermi level are averaged over about 0.1 eV.", "Our list of phases has no other structure of this formula, so none was compared.", "r²SCAN puts the magnetic metals Cr, Fe and Co too low in energy beside many of their compounds, so one that has been made can seem unstable, most of all where that element is among its competing phases. In our tests, the formation energies of CoSb, Co₂P, Zr₂Co, HfCo₂, FeGe, FeSi and Cr₃Si lay about 0.1 to 0.2 eV per atom above measured ones, but those of Pt's alloys with Cr or Fe (CrPt₃, FePt, FePt₃ and Fe₃Pt) lay about as far below.", "r²SCAN can give a metal moments that are too large, or that the real one lacks, and can choose the wrong order."], "structure": {"cell": {"a": 3.884, "c": 12.092}, "sites": [["Ca", "2a", 0, 0, 0], ["Cr", "2c", 0, 0.5, 0.25], ["Ni", "2d", 0, 0.5, 0.75], ["As", "4e", 0, 0, 0.3673]], "relaxed_in": "r²SCAN", "before_relaxation": {"source": "a calculated one from the Alexandria database", "space_group": "I-4m2", "cell": {"a": 3.901, "c": 11.965}, "sites": [["Ca", "2a", 0, 0, 0], ["Cr", "2c", 0, 0.5, 0.25], ["Ni", "2d", 0, 0.5, 0.75], ["As", "4e", 0, 0, 0.3675]]}}, "values": {"formation_energy_eV_per_atom": -0.679, "energy_above_hull_meV_per_atom": 38, "cohesive_energy_eV_per_atom": 3.87, "band_gap_eV": 0.0, "states_at_fermi_level_per_eV_per_atom": 0.25, "unenhanced_sommerfeld_coefficient_mJ_per_K2_per_mol_of_atoms": 0.59, "density_g_per_cm3": 5.47, "volume_Å3_per_atom": 18.24, "magnetic_order": "ferrimagnetic", "kind_of_order_is_decided_in_this_method": true, "net_moment_μB_per_formula_unit": 2.02, "dimensions_of_bonding": 3, "is_polar": false, "nearest_neighbours_Å": {"Cr–As": 2.4, "Ni–As": 2.4, "Ca–As": 3.18}, "neighbours": {"Ca": "8 As at 3.18 Å [CaAs₈ cube]", "Cr": "4 As at 2.40 Å and 4 Ni at 2.75 Å [CrAs₄ tetrahedron]", "Ni": "4 As at 2.40 Å and 4 Cr at 2.75 Å [NiAs₄ tetrahedron]", "As": "2 Cr at 2.40 Å, 2 Ni at 2.40 Å and 4 Ca at 3.18 Å"}, "shortest_distances_of_other_pairs_Å": {"Ca–Cr": 3.59, "Ca–Ni": 3.59, "Ca–Ca": 3.88, "Cr–Cr": 3.88, "Ni–Ni": 3.88}, "lowest_mixture_of_other_formulas": [{"formula": "CrNiAs", "space_group": "P-62m", "share_of_atoms": 0.6, "formation_energy_eV_per_atom": -0.336, "structure_is_from": "the Materials Project"}, {"formula": "CaAs", "space_group": "P-62m", "share_of_atoms": 0.4, "formation_energy_eV_per_atom": -1.288, "structure_is_from": "the Materials Project"}], "energy_above_that_mixture_meV_per_atom": 38}, "notes_on_the_results": {"notes": ["Through its 8 As, Ca shares faces with 4 Ca, edges with 4 Ca, 4 Cr and 4 Ni, and corners with 8 Cr and 8 Ni. Through its 4 As, Cr shares edges with 4 Ca and 4 Ni, and corners with 8 Ca and 4 Cr (Cr–As–Cr 108°). Through its 4 As, Ni shares edges with 4 Ca and 4 Cr, and corners with 8 Ca and 4 Ni (Ni–As–Ni 108°).", "The formation energy is relative to fcc Ca, antiferromagnetic bcc Cr, ferromagnetic fcc Ni and black As (not its usual form).", "Its electrons could fill whole bands, but these overlap the next by at least 1.53 eV."]}, "run_times": {"relaxation_and_ground_state": ["The learned potential PET-OMat, first guess at the structure, which DFT may not use (5 atoms): 7 s on 4 vCPUs (Intel Xeon).", "r²SCAN single point, 2 runs (5 atoms, spin-polarised): 32 s (100 k-points) and 46 s (400 k-points, light settings) on 4 vCPUs (Intel Xeon).", "r²SCAN relaxation (5 atoms, 400 k-points, spin-polarised, 5 steps): 32 s on 4 vCPUs (Intel Xeon).", "r²SCAN relaxation, 2 runs (spin-polarised): 10 s (5 atoms, 972 k-points, 5 steps) and 18 s (10 atoms, 196 k-points, 4 steps) on 16 vCPUs.", "r²SCAN single point, 8 runs: from 10 s (5 atoms, 400 k-points, light settings) to 78 s (5 atoms, 972 k-points, spin-polarised) on 4 vCPUs (Intel Xeon), summing to 4.6 min.", "r²SCAN single point, 4 runs (spin-polarised): from 10 s (20 atoms, 98 k-points, light settings) to 54 s (20 atoms, 256 k-points) on 16 vCPUs, summing to 91 s.", "r²SCAN single point with band energies (5 atoms, 1,024 k-points, bands at 210 k-points, spin-polarised): 13 s on 16 vCPUs (AMD EPYC).", "r²SCAN single point with band energies (5 atoms, 1,024 k-points, bands at 31 k-points, spin-polarised): 67 s on 4 vCPUs (Intel Xeon).", "Together these used 66 vCPU-minutes."]}}